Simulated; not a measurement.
{"formula": "Zn2P2S6", "space_group": "C2/m", "property": "relaxed structure and ground state", "method": {"name": "r²SCAN+D3", "program": "dft", "in_general": "The crystal is relaxed with density functional theory in a plane-wave PAW code, using r²SCAN+D3, with spin. That is r²SCAN, a meta-GGA functional, with the D3(BJ) correction for dispersion forces. DFT starts from a learned potential's guess (PET-MAD or PET-OMat) where that lies near the starting structure, and from the starting structure too where the guess goes far. A few collinear magnetic orders are tried wherever a moment survives, and the relaxation keeps the starting symmetry unless such an order lowers it. All this is at 0 K, for perfectly ordered crystals, without zero-point energy, spin–orbit coupling or a Hubbard U. D3 adds an attraction between pairs of atoms, whose strength goes by their elements and their numbers of neighbours. It is used with Becke–Johnson damping and without its three-body term. D4 has one, but its pair terms differ too, since they depend on charges and have other fitted numbers. In the binding between layers, chains or molecules, that difference outweighed the triples in about half of 38 crystals that we compared. For some elements the pairs' strength can change abruptly with the number of neighbours, which put steps of up to 75 meV per atom in the energies of their measured crystals as we scaled the cells. Such steps turned up with Cr, Mn, Fe, Co, Ni, Ge, Mo, Tc, Ru, Pd, In, Sn, W, Re, Tl and Pb, though seldom with some of them."}, "notes": ["Its formula, as written here, counts as 2 formula units."], "values": {"volume_Å3_per_atom": 19.65, "density_g_per_cm3": 3.25, "formation_energy_eV_per_atom": -0.53, "band_gap_eV": 2.55, "least_direct_gap_eV": 2.85, "magnetic_order": "none"}, "structure": {"cell": {"a": 5.937, "b": 10.282, "c": 6.733, "beta": 106.99}, "sites": [["Zn", "4g", 0, 0.1675, 0], ["P", "4i", 0.4432, 0, 0.8298], ["S", "4i", 0.2507, 0, 0.2467], ["S", "8j", 0.2477, 0.3345, 0.2481]], "relaxed_in": "r²SCAN+D3", "starting_structure": "a calculated one from the Materials Project", "before_relaxation": {"space_group": "C2/m", "cell": {"a": 6.011, "b": 10.41, "c": 7.493, "beta": 105.37}, "sites": [["Zn", "4g", 0, 0.167, 0], ["P", "4i", 0.4493, 0, 0.847], ["S", "4i", 0.245, 0, 0.2236], ["S", "8j", 0.2384, 0.3355, 0.2238]]}}, "notes_on_the_results": {"notes": ["Relaxed Zn₂P₂S₆ (its formula unit is taken as ZnPS₃): space group C2/m, 10 atoms in the primitive cell, 19.65 Å³ per atom, 3.25 g/cm³", "Neighbours: Zn has 6 S (2 at 2.54 and 4 at 2.55 Å) [ZnS₆ octahedron, angles 85 to 96°]. P has 3 S at 2.03 Å and 1 P at 2.19 Å. S1 has 1 P at 2.03 Å and 2 Zn at 2.55 Å. S2 has 1 P at 2.03 Å and 2 Zn at 2.54 and 2.55 Å. The shortest Zn–Zn distance is 3.42 Å.", "The strongest bonds, judged by their lengths, form layers, and the shortest contact between those is P–S at 3.75 Å.", "Formation energy: −0.530 eV per atom, from hcp Zn (space group P6_3/mmc), black P (space group Cmce; measured enthalpies usually start from red P or else from white P, which lies higher) and orthorhombic S₈ (space group Fddd).", "Magnetism: no moments survive from a start with parallel spins.", "Band gap (r²SCAN+D3): 2.55 eV, indirect, from a point near k = (0.33, 1, −0.4) to Γ. The least direct gap is 2.85 eV, at a point near k = (0.28, 0.98, −0.34). Here k is in the reciprocal axes of the conventional cell."]}, "run_times": {"this_calculation": ["r²SCAN+D3 single point (10 atoms, 48 k-points, spin-polarised): 8 s on 4 vCPUs (AMD EPYC).", "r²SCAN+D3 relaxation (10 atoms, 48 k-points, 9 steps): 20 s on 4 vCPUs (Intel Xeon).", "r²SCAN+D3 relaxation (10 atoms, 192 k-points, 2 steps): 5 s on 16 vCPUs (AMD EPYC).", "r²SCAN+D3 single point with band energies (10 atoms, 48 k-points, bands at 119 k-points): 5 s on 16 vCPUs (AMD EPYC).", "r²SCAN+D3 single point with band energies, 2 runs (10 atoms, 48 k-points): 6 s (bands at 58 k-points) and 6 s (bands at 54 k-points) on 4 vCPUs (AMD EPYC).", "s-dftd3, D3 dispersion energies at several volumes (10 atoms): 1 s on 4 vCPUs (Intel Xeon).", "Together these used 5.4 vCPU-minutes."]}}